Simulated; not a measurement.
{"formula": "RbAuUSe3", "space_group": "Cmcm", "property": "core-level shift in X-ray photoemission", "of": {"line": "Rb 3d", "reference": "rubidium, in space group 229"}, "method": {"name": "r²SCAN without spin–orbit coupling, with a core electron lifted to the Fermi level on one atom in a supercell of 36 atoms, and the valence electrons relaxed (ΔSCF). Our own script subtracts the reference crystal's result", "program": "VASP 6.6.1", "known_error": "Our only tests on magnets were ten lines of Fe, Co, Ni, NiO, Co₃Sn₂S₂, CuBi₂O₄ and VN (to which r²SCAN gives moments), of which divalent Cu's lay 1.5 eV below the measured one, and the others from 0.7 below to 0.4 above, while in ionic oxides without moments most lines were about 1 eV too high."}, "notes": ["The f states of U are treated as ordinary bands, without spin–orbit coupling or a correction for their correlation. If they lie at the Fermi level, both the hole's screening and the energy, which is counted from there, are less sure than usual.", "A positive shift is a higher binding energy than the reference's. The initial-state part is from the level's depth in the ground state, and the screening part is positive where the hole is screened less well than in the reference. Satellites, vibrations and surfaces are left out.", "The level's depth is from the crystal's own cell, and the screening part from two runs of the supercell with the same settings, with the hole and without. There the hole's atom is a species of its own, and the others may have softer PAW files.", "The reference was calculated at its measured structure.", "The remaining notes are on the crystal's structure and ground state.", "A partly filled 5f shell has several states in r²SCAN, and a calculation can end in one that is up to 0.1 eV per atom above the lowest, with another gap and another ranking of the magnetic orders.", "The ground state's moments on uranium are the spins alone, without the orbital moments that spin–orbit coupling brings. The real moments on uranium, and their order, may be quite different, or they may vanish.", "r²SCAN puts the filled 5f levels of uranium too high and the empty ones too low, so the real gap may be much wider than r²SCAN's.", "The ground state leaves out spin–orbit coupling, which may narrow its gap.", "r²SCAN+rVV10 can choose the wrong magnetic order, or give one to a crystal that really has none."], "caution": "Some of these results are doubtful; see the notes after them.", "values": {"binding_energy_from_the_fermi_level_eV": 110.44, "binding_energy_shift_eV": -1.56, "initial_state_part_eV": -2.19, "screening_part_eV": 0.63, "counted_from": "the Fermi level", "reference_counted_from": "the Fermi level"}, "structure": {"cell": {"a": 4.171, "b": 15.013, "c": 10.738}, "sites": [["Rb", "4c", 0, 0.2517, 0.25], ["Au", "4c", 0, 0.5442, 0.25], ["U", "4a", 0, 0, 0], ["Se", "4c", 0, 0.9336, 0.25], ["Se", "8f", 0, 0.3707, 0.5438]], "relaxed_in": "r²SCAN+rVV10", "starting_structure": "a calculated one from the Materials Project"}, "ground_state": {"method": "r²SCAN+rVV10", "program": "our DFT code", "energy_above_hull_meV_per_atom": 0, "magnetic_order": "ferromagnetic", "kind_of_order_is_decided_in_this_method": false}, "notes_on_the_results": {"notes": ["The spins were started in the crystal's ferromagnetic order. The reference, rubidium, is calculated with no moments allowed, so any shift includes what the moments themselves do.", "Its ground state has a gap, but any that it has in VASP's r²SCAN is too narrow to be told from none on this mesh, so it is treated as a metal.", "The remaining notes are on the crystal's structure and ground state.", "The magnetic order is undecided, since the lowest states are too close to rank with confidence.", "The magnetic order is in doubt, since the runs that ranked the orders may have filled the orbitals differently."]}, "run_times": {"this_property": ["VASP, r²SCAN ground state with its core levels, 2 runs: 16 s (1 atom, 14×14×14 k-mesh) and 11 min (12 atoms, 120 k-points, spin-polarised) on 16 vCPUs.", "VASP, r²SCAN ΔSCF core-level binding energy from a ground state and a core-hole run, 2 runs: 11 min (27 atoms, 3×3×3 k-mesh) and 56 min (36 atoms, 36 k-points, spin-polarised) on 16 vCPUs (AMD EPYC).", "Together these used 21 vCPU-hours.", "Its runs, timed or not, include those on its reference."]}}